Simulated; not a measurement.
{"stack_from_the_bottom_up": "C54 TiSi2(001) | 4 atomic planes of Mo(110) | C54 TiSi2(001)", "subject": "The electrical resistance and the adhesion of a thin crystalline layer between two conductors, as at the floor of a via in a chip's wiring.", "series": ["Conductors on both sides of 4 atomic planes of Mo(110) (what changes is the conductor, and with it the match of the lattices)", "Liners between two crystals of C54 TiSi2(001) (what changes is the liner, which is one sheet, a film of about 1 nm, or a few such films)"], "method": {"structure": "Plane-wave PAW r²SCAN in our DFT code, at 0 K, with a smooth cutoff centred on 450 eV and no spin–orbit coupling. The slab has 164 atoms and 78 Å², with vacuum beyond it and a dipole correction. Its crystals share one plane lattice, at which each bulk was relaxed along the normal. Each lead's outer planes keep that bulk's spacing, and the upper ones move as one block. The rest was relaxed with 12 k-points in the plane and 0.2 eV of Gaussian smearing, without spin.", "search": "The learned potentials PET-MAD-XS and PET-MAD proposed forms, in 360 relaxations and short anneals. Those varied each crystal's translation and twin, and the number of each lead's atoms at its face (by whole formula units), which come from or go to its bulk. 2 of 2 independent searches ended within 0.01 J/m² of PET-MAD's lowest. r²SCAN relaxed 4 forms, and the lowest that kept both leads' crystals whole is given, whose start PET-MAD had put 0.07 J/m² over its own. The faces, their terminations and orientation, and the repeat were chosen, and not searched. The interfaces were kept sharp, so mixing and reaction weren't tried.", "resistance": "Landauer transmission at zero bias between two semi-infinite perfect crystals, from plane-wave PAW DFT in our DFT code, in r²SCAN, PBEsol and LAK (the meta-GGA of Lebeda, Aschebrock and Kümmel), all on one structure. The junction's potential comes from a slab of 296 atoms, with about 15 Å or more of each crystal, k-points that span 38 Å or more, a Gaussian smearing of 0.1 eV and no search for lower electronic states. Each crystal's potential comes from a bulk run of its own. The plane waves fade out smoothly around 450 eV in r²SCAN, 330 eV in PBEsol and 570 eV in LAK. The conductance per area, G, is averaged over the electrons' energies at 300 K, with the atoms at rest, and is summed over 62 inequivalent k-points in r²SCAN, on a fixed mesh of 12×10. With G₁ and G₂ the perfect crystals' ballistic conductances, the specific resistance is 1/G − (1/G₁ + 1/G₂)/2, a formula that takes the arriving electrons' directions to be randomised. 1 fΩ m² is 10⁻¹⁵ Ω m².", "adhesion": "The work of adhesion parts two materials. A bare lead is left with a perfect, pure face, for which any atoms come from or go to its bulk, and a film stays on its other side. The stack has the same layers from both ends, so only its upper side was parted. Each half keeps the stack's plane lattice, and was shaken and relaxed by r²SCAN, with no search for reconstructions. The energies are single points with 24 k-points and 0.15 eV of smearing, extrapolated to none, each with a search for lower electronic states, which tries other magnetic orders in r²SCAN only. PBEsol and RPBE use r²SCAN's structures, scaled evenly to their own mean volume of the two leads."}, "checks_and_errors": {"resistance": "This method missed its lab check. On sharp joins of 27 pairs of elemental metals, the main method differed from the resistances measured in cold, mostly sputtered multilayers by a factor of 1.8 on average, with 16 too high, and several off by over threefold. A magnet counted by a quarter of the sum of its two spins' resistances. Without the 4 pairs that mix most in those samples the mean factor was 1.6. Where two pairs' measurements differ by over 75%, it ordered them rightly 83% of the time. Through a layer of h-BN it was many orders of magnitude under the one measurement, whose transferred sheet may not have been in clean contact. We found no usable measurement for a conducting liner, a residue or a compound's join. As a second code, SIESTA with TBtrans repeated 88 of our smaller junctions in PBEsol, on the same structures and by the same formula. Of those, 53 had a liner or residue, and 81 were drawn at random. It gave no result on 2 more. It hadn't finished 2 more. Our DFT code's whole resistance differed from SIESTA's by a median 1.9%, and by at most 17%.", "adhesion": "Works of adhesion missed our lab check, on 12 similar pairs, nearly all with Cu. Clean cells at 0 K differed from the measurements, most of which were made hot, by 99% of their size on average (10 too high).", "our_tests_of_these_stacks": "In 12 stacks, longer leads with refined k-points moved the resistance by under 4%, but by 9% through graphene. In eight, denser k-points moved the work by under 1%. Relaxing 4 Å more of each lead moved the work by up to 3%, and the resistance by up to 4% in six joins and by 5, 9 and 21% through three crystalline films. In 11 such stacks drawn at random, a search of twice the effort from another seed found a form over 0.01 J/m² lower once, by 0.08 J/m². The match matters more: Mo(001) | TiN(001) | Mo(001) had about three times the resistance and twice the adhesion with Mo[100] along TiN[110], atom for atom, as with their cube axes aligned, at 8:9 cells. ", "limits": "The film has no vacancies or grain boundaries, and its atoms are at rest, so it lacks a real film's own resistivity, and its resistance needn't rise with its thickness. A real liner is often amorphous, off its formula or oxidised. A small repeat has no widely spaced misfit dislocations, and fixes the crystals' orientation and strain."}, "layers_in_r²SCAN": {"lower TiSi2": {"crystal": "C54", "axes_of_its_indices_A": [4.8, 8.2, 8.5], "surface_cells": 4, "principal_strains_in_the_plane_percent": [0.7, -1.3], "strain_along_the_normal_percent": 0.0}, "Mo": {"crystal": "bcc", "surface_cells": 11, "principal_strains_in_the_plane_percent": [2.6, -1.4], "height_from_its_lowest_atom_to_its_highest_A": 6.75, "mean_and_largest_distance_of_an_atom_from_its_crystal's_site_A": [0.06, 0.17], "least_angle_between_its_closest_rows_and_those_of_the_crystal_below_deg": 13}, "upper TiSi2": {"crystal": "C54", "axes_of_its_indices_A": [4.8, 8.2, 8.5], "surface_cells": 4, "principal_strains_in_the_plane_percent": [0.7, -1.3], "strain_along_the_normal_percent": 0.0, "least_angle_between_its_closest_rows_and_those_of_the_crystal_below_deg": 13}, "atoms_added_to_the_lower_and_the_upper_lead's_perfect_face": [0, 0]}, "resistance": {"by_method": {"r²SCAN": {"specific_resistance_fOhm_m2": 2.63, "conductance_per_fOhm_m2": 0.2218, "perfect_crystal's_ballistic_conductance_per_fOhm_m2": 0.532, "percent_of_channels_reflected": 58.3, "change_in_the_resistance_on_every_other_k_point_percent": -3.2}, "PBEsol": {"specific_resistance_fOhm_m2": 2.59, "conductance_per_fOhm_m2": 0.2237, "perfect_crystal's_ballistic_conductance_per_fOhm_m2": 0.533, "percent_of_channels_reflected": 58.0, "change_in_the_resistance_on_every_other_k_point_percent": -2.8}, "LAK": {"specific_resistance_fOhm_m2": 2.62, "conductance_per_fOhm_m2": 0.2225, "perfect_crystal's_ballistic_conductance_per_fOhm_m2": 0.534, "percent_of_channels_reflected": 58.4, "change_in_the_resistance_on_every_other_k_point_percent": -2.8}}, "range_across_methods_as_percent_of_their_mean": 1.3, "what_it_adds_to_a_via_of_10_by_10_nm_in_r²SCAN_ohm": 26.3}, "adhesion": {"Mo | upper TiSi2": {"work_of_adhesion_J_m2": {"r²SCAN": 4.1, "PBEsol": 4.33, "RPBE": 3.53}, "work_functions_of_the_parted_faces_in_r²SCAN_eV": {"lower half": 4.55, "upper half": 3.7}}}, "with_copper_for_comparison": {"Cu(111) | 4 atomic planes of Mo(110) | Cu(111)": {"specific_resistance_fOhm_m2": {"r²SCAN": 1.44, "PBEsol": 1.34, "LAK": 1.55}, "work_of_adhesion_J_m2": {"r²SCAN": 3.59, "PBEsol": 3.83, "RPBE": 2.86}}}, "bonds_and_charges_in_r²SCAN": {"lower TiSi2 | Mo": {"spacing_of_the_two_first_layers_A": 2.23, "their_ranges_of_heights_A": [0.32, 0.11], "pairs_of_the_two_materials": {"Si-Mo": {"shortest_A": 2.44, "within_3.07_A": {"per_nm2": 25.6, "mean_A": 2.7}}, "Ti-Mo": {"shortest_A": 2.54, "within_3.48_A": {"per_nm2": 20.5, "mean_A": 3.05}}}, "atoms_at_the_interface": {"lower TiSi2": {"Si": {"atoms": 8, "mean_bader_charge_e": -0.62}, "Ti": {"atoms": 4, "mean_bader_charge_e": 1.21}}, "Mo": {"Mo": {"atoms": 11, "mean_bader_charge_e": 0.0}}}}, "Mo | upper TiSi2": {"spacing_of_the_two_first_layers_A": 2.23, "their_ranges_of_heights_A": [0.11, 0.31], "pairs_of_the_two_materials": {"Mo-Si": {"shortest_A": 2.44, "within_3.07_A": {"per_nm2": 24.3, "mean_A": 2.68}}, "Mo-Ti": {"shortest_A": 2.54, "within_3.48_A": {"per_nm2": 20.5, "mean_A": 3.05}}}, "atoms_at_the_interface": {"Mo": {"Mo": {"atoms": 11, "mean_bader_charge_e": 0.0}}, "upper TiSi2": {"Ti": {"atoms": 4, "mean_bader_charge_e": 1.21}, "Si": {"atoms": 8, "mean_bader_charge_e": -0.62}}}}, "the leads' deeper relaxed planes": {"lower TiSi2": {"Si": {"atoms": 16, "mean_bader_charge_e": -0.62}, "Ti": {"atoms": 8, "mean_bader_charge_e": 1.25}}, "upper TiSi2": {"Ti": {"atoms": 8, "mean_bader_charge_e": 1.25}, "Si": {"atoms": 16, "mean_bader_charge_e": -0.62}}}, "net_bader_charge_e_per_nm2": {"lower TiSi2": -0.2, "Mo": 0.3, "upper TiSi2": -0.2}}, "structure": {"about": "The relaxed slab. Its first 24 atoms and its next 24 are perfect crystal, which the lower and the upper lead continue.", "cell_A": [[8.2385, 0.0, 0.0], [0.2349, 9.4875, 0.0], [0.0, 0.0, 42.0]], "atoms_A": [["Si", 5.742, 9.458, 8.63], ["Si", 1.446, 2.342, 8.63], ["Si", 5.624, 4.714, 8.63], ["Si", 1.564, 7.086, 8.63], ["Si", 2.732, 0.03, 8.63], ["Si", 6.91, 2.401, 8.63], ["Si", 2.849, 4.773, 8.63], ["Si", 7.027, 7.145, 8.63], ["Ti", 4.178, 2.372, 8.625], ["Ti", 0.117, 4.744, 8.625], ["Ti", 4.295, 7.116, 8.625], ["Ti", 0.0, 0.0, 8.625], ["Si", 4.997, 8.331, 6.5], ["Si", 0.702, 1.216, 6.5], ["Si", 4.88, 3.587, 6.5], ["Si", 0.819, 5.959, 6.5], ["Si", 3.476, 1.156, 6.5], ["Si", 7.654, 3.528, 6.5], ["Si", 3.594, 5.9, 6.5], ["Si", 7.772, 8.272, 6.5], ["Ti", 6.208, 1.186, 6.505], ["Ti", 2.148, 3.558, 6.505], ["Ti", 6.326, 5.93, 6.505], ["Ti", 2.265, 8.302, 6.505], ["Ti", 5.821, 7.617, 32.625], ["Ti", 1.525, 0.501, 32.625], ["Ti", 5.703, 2.873, 32.625], ["Ti", 1.643, 5.245, 32.625], ["Si", 3.089, 7.587, 32.621], ["Si", 7.032, 0.471, 32.621], ["Si", 2.971, 2.843, 32.621], ["Si", 7.149, 5.215, 32.621], ["Si", 4.374, 5.274, 32.621], ["Si", 0.314, 7.646, 32.621], ["Si", 4.257, 0.531, 32.621], ["Si", 0.196, 2.902, 32.621], ["Ti", 3.79, 8.803, 34.746], ["Ti", 7.733, 1.687, 34.746], ["Ti", 3.673, 4.059, 34.746], ["Ti", 7.851, 6.431, 34.746], ["Si", 2.344, 6.46, 34.751], ["Si", 6.522, 8.832, 34.751], ["Si", 2.227, 1.716, 34.751], ["Si", 6.405, 4.088, 34.751], ["Si", 5.119, 6.401, 34.751], ["Si", 1.059, 8.773, 34.751], ["Si", 5.002, 1.657, 34.751], ["Si", 0.941, 4.029, 34.751], ["Si", 0.895, 6.113, 14.921], ["Si", 5.12, 8.194, 15.09], ["Si", 0.598, 1.159, 15.236], ["Si", 4.903, 3.589, 15.189], ["Si", 7.777, 8.29, 15.207], ["Si", 3.582, 1.211, 15.223], ["Si", 7.536, 3.655, 15.058], ["Si", 3.508, 5.732, 14.961], ["Ti", 2.412, 8.345, 15.039], ["Ti", 6.207, 1.186, 15.018], ["Ti", 2.002, 3.514, 15.038], ["Ti", 6.337, 5.936, 15.01], ["Si", 3.701, 8.269, 12.902], ["Si", 7.607, 1.16, 12.91], ["Si", 3.53, 3.508, 12.938], ["Si", 7.729, 5.906, 12.874], ["Si", 0.888, 8.348, 12.935], ["Si", 4.811, 1.212, 12.911], ["Si", 0.718, 3.584, 12.9], ["Si", 4.919, 5.955, 12.887], ["Ti", 2.089, 1.184, 13.029], ["Ti", 6.24, 3.566, 12.91], ["Ti", 2.214, 5.928, 12.835], ["Ti", 6.414, 8.294, 12.924], ["Si", 2.914, 7.18, 10.76], ["Si", 6.847, 0.046, 10.781], ["Si", 2.771, 2.394, 10.806], ["Si", 6.962, 4.776, 10.77], ["Si", 1.644, 9.464, 10.804], ["Si", 5.57, 2.323, 10.778], ["Si", 1.5, 4.682, 10.76], ["Si", 5.692, 7.084, 10.776], ["Ti", 4.128, 0.002, 10.772], ["Ti", 0.052, 2.37, 10.771], ["Ti", 4.229, 4.729, 10.779], ["Ti", 0.187, 7.133, 10.776], ["Mo", 3.039, 3.903, 17.325], ["Mo", 2.096, 1.217, 17.327], ["Mo", 1.386, 8.029, 17.336], ["Mo", 0.659, 5.43, 17.251], ["Mo", 8.208, 2.847, 17.272], ["Mo", 7.327, 0.335, 17.356], ["Mo", 6.685, 7.26, 17.364], ["Mo", 5.97, 4.658, 17.358], ["Mo", 5.098, 2.103, 17.345], ["Mo", 4.455, 9.087, 17.279], ["Mo", 3.763, 6.509, 17.266], ["Mo", 4.422, 4.271, 19.527], ["Mo", 3.6, 1.658, 19.532], ["Mo", 3.013, 8.545, 19.526], ["Mo", 2.216, 5.959, 19.499], ["Mo", 1.419, 3.375, 19.509], ["Mo", 0.589, 0.781, 19.533], ["Mo", 8.245, 7.667, 19.529], ["Mo", 7.448, 5.086, 19.526], ["Mo", 6.633, 2.51, 19.528], ["Mo", 6.032, 9.431, 19.533], ["Mo", 5.223, 6.854, 19.533], ["Mo", 5.934, 4.698, 21.723], ["Mo", 5.116, 2.097, 21.718], ["Mo", 4.521, 8.989, 21.742], ["Mo", 3.724, 6.406, 21.752], ["Mo", 2.927, 3.82, 21.725], ["Mo", 2.105, 1.219, 21.719], ["Mo", 1.518, 8.094, 21.724], ["Mo", 0.717, 5.51, 21.719], ["Mo", 8.147, 2.933, 21.719], ["Mo", 7.31, 0.367, 21.723], ["Mo", 6.731, 7.278, 21.725], ["Mo", 7.493, 5.104, 23.888], ["Mo", 6.617, 2.541, 23.896], ["Mo", 5.736, 0.03, 23.979], ["Mo", 5.281, 6.935, 24.0], ["Mo", 4.554, 4.335, 23.916], ["Mo", 3.609, 1.66, 23.924], ["Mo", 2.901, 8.461, 23.926], ["Mo", 2.178, 5.855, 23.986], ["Mo", 1.485, 3.277, 23.972], ["Mo", 0.607, 0.774, 23.905], ["Mo", 8.208, 7.705, 23.893], ["Ti", 7.737, 1.688, 26.233], ["Ti", 3.528, 4.017, 26.212], ["Ti", 7.842, 6.427, 26.241], ["Ti", 3.938, 8.848, 26.213], ["Si", 6.642, 8.707, 26.192], ["Si", 2.123, 1.663, 26.028], ["Si", 6.402, 4.073, 26.045], ["Si", 2.431, 6.63, 26.292], ["Si", 1.037, 8.773, 26.061], ["Si", 5.106, 1.715, 26.015], ["Si", 0.82, 4.168, 26.162], ["Si", 5.044, 6.248, 26.329], ["Ti", 7.938, 8.795, 28.34], ["Ti", 3.615, 1.69, 28.222], ["Ti", 7.764, 4.067, 28.328], ["Ti", 3.726, 6.433, 28.416], ["Si", 5.222, 8.777, 28.351], ["Si", 0.893, 1.662, 28.34], ["Si", 5.052, 4.013, 28.316], ["Si", 1.02, 6.407, 28.364], ["Si", 6.448, 6.456, 28.377], ["Si", 2.409, 8.854, 28.313], ["Si", 6.336, 1.714, 28.341], ["Si", 2.238, 4.092, 28.349], ["Ti", 5.653, 0.503, 30.48], ["Ti", 1.577, 2.871, 30.479], ["Ti", 5.753, 5.228, 30.475], ["Ti", 1.711, 7.632, 30.472], ["Si", 4.439, 7.679, 30.491], ["Si", 0.134, 0.55, 30.473], ["Si", 4.295, 2.896, 30.447], ["Si", 0.247, 5.276, 30.475], ["Si", 7.216, 7.585, 30.481], ["Si", 2.934, 0.479, 30.445], ["Si", 7.096, 2.827, 30.47], ["Si", 3.025, 5.181, 30.491]]}, "run_times": ["r²SCAN relaxation of a bulk crystal, in our DFT code (6 atoms): 24 s on 16 vCPUs (AMD EPYC).", "r²SCAN relaxation of a bulk crystal, in our DFT code (1 atoms): 4 s on 8 vCPUs (AMD EPYC).", "r²SCAN relaxation of the bulk crystals on their common plane lattice, in our DFT code (6 atoms): 116 s on 16 vCPUs (Intel Xeon).", "search for the stack's forms with the learned potentials PET-MAD-XS and PET-MAD, 2 runs (164 atoms): 651 to 765 s each on 16 vCPUs (AMD EPYC).", "r²SCAN relaxation of the stack, in our DFT code, 4 runs (164 atoms): 355 to 2,127 s each on 32 vCPUs (AMD EPYC, AMD EPYC 9755, Intel Xeon).", "r²SCAN single point, in our DFT code, 2 runs (104 to 164 atoms): 49 to 72 s each on one H100.", "r²SCAN relaxation of one of the parted halves, in our DFT code, 2 runs (60 to 104 atoms): 92 to 184 s each on 16 vCPUs (AMD EPYC, Intel Xeon).", "r²SCAN single point, in our DFT code, in which at least one calculation stopped for want of memory: 559 s on 16 vCPUs (AMD EPYC).", "PBEsol relaxation of a bulk crystal, in our DFT code (6 atoms): 32 s on 16 vCPUs (AMD EPYC).", "PBEsol single point, in our DFT code, 2 runs (60 to 104 atoms): 202 to 1,486 s each on 16 vCPUs (AMD EPYC, Intel Xeon).", "RPBE relaxation of a bulk crystal, in our DFT code (6 atoms): 37 s on 16 vCPUs (AMD EPYC).", "RPBE single point, in our DFT code, in which at least one calculation stopped for want of memory: 250 s on 16 vCPUs (Intel Xeon 6975P-C).", "RPBE single point, in our DFT code (104 atoms): 37 s on one H100.", "r²SCAN single point, in our DFT code (60 atoms): 1,461 s on 16 vCPUs (Intel Xeon 6975P-C).", "RPBE single point, in our DFT code (60 atoms): 908 s on 16 vCPUs (Intel Xeon).", "PBEsol single point, in our DFT code (164 atoms): 1,248 s on 32 vCPUs (Intel Xeon).", "RPBE single point, in our DFT code (164 atoms): 1,680 s on 32 vCPUs (Intel Xeon).", "r²SCAN transmission in our DFT code (296 atoms): 122 s on one H100.", "PBEsol transmission in our DFT code (296 atoms): 93 s on one H100.", "LAK transmission in our DFT code (296 atoms): 159 s on one H100."]}